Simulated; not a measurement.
{"formula": "Sb2TeSe2", "space_group": "R-3m", "property": "refractive index and optical absorption", "method": {"name": "r²SCAN+rVV10 by independent particles, moved to HSE06's gap, without excitons, local fields, phonons or spin–orbit coupling", "program": "dft", "known_error": "In our tests on 54 crystals with direct gaps over 1.2 eV, it missed the refractive index measured below the gap by 3% on average, while Abbe numbers were about a quarter too high, and absorption near the edge was often only half the measured."}, "notes": ["Local fields would lower the index and the absorption most for light polarised perpendicular to its layers. In our tests on four layered semiconductors, that index less the one within the layers was 0.2 to 0.6 too high, so a large birefringence may be half the real one, and a small one many times too small or of the wrong sign. If p, d or f levels of Sb and Te form a band edge, spin–orbit coupling mixes them, which can brighten a weak or forbidden transition, though not one that parity forbids, and can shrink the spread between polarisations.", "The remaining notes are on the crystal's structure and ground state.", "The ground state's two gaps alone don't show whether spin–orbit coupling has inverted the bands.", "Without spin–orbit coupling, a narrow gap in r²SCAN+rVV10 of a compound of Sb, Te, Hg or Tl can be too wide as well as too narrow.", "With spin–orbit coupling a gap in r²SCAN+rVV10 is usually too narrow, unless the bands are inverted, so it needn't be nearer the real one than the gap without."], "caution": "Some of these results are doubtful; see the notes after them.", "structure": {"cell": {"a": 4.117, "c": 29.586}, "sites": [["Sb", "6c", 0, 0, 0.403], ["Te", "3a", 0, 0, 0], ["Se", "6c", 0, 0, 0.2131]], "relaxed_in": "r²SCAN+rVV10", "starting_structure": "a calculated one from the Materials Project"}, "values": {"refractive_index_at_long_wavelengths": 5.34, "electronic_permittivity": 28.5, "refractive_index_at_589_nm": 5.91, "refractive_index_at_589_nm_by_polarisation": {"across c": 5.46, "along c": 7.05}, "birefringence_at_long_wavelengths": 0.353, "birefringence_at_589_nm": 1.595, "abbe_number": null, "onset_of_direct_absorption_at_1_per_μm_eV": 0.82, "onset_above_band_gap_eV": 0.1, "onset_of_direct_absorption_at_10_per_μm_eV": 1.17, "direct_absorption_at_589_nm_per_μm": 78, "efficiency_of_an_ideal_solar_cell_0.5_μm_thick_by_direct_absorption_percent": 22.2}, "ground_state": {"method": "r²SCAN+rVV10", "program": "dft", "energy_above_hull_meV_per_atom": 47, "magnetic_order": "none"}, "notes_on_the_results": {"notes": ["Every transition is moved up by 0.17 eV, which makes the least direct gap 0.76 eV, as in HSE06. The band gap in HSE06 is 0.73 eV, and without phonons nothing is absorbed between the two.", "The transition across r²SCAN+rVV10's least direct gap, at Γ, is weak: its Kane energy 2|p|²/m is 0.33 eV, as a mean over polarisations (0.00 across c and 1.0 along c). The first transition at that point whose mean Kane energy is 1 eV or more lies 0.34 eV higher.", "Some polarisation reaches 1 per μm at 0.79 eV, and at 0.89 eV all of them do, a spread of 0.10 eV. By axis, it is first reached at 0.89 eV across c and 0.79 eV along c.", "Up to 8 eV, the mean ε₂, smoothed, has a peak of 47 at 2.3 eV.", "Light of 589 nm lies above the direct gap, so the index there is the real part of a complex one, which we haven't tested and which can change fast with the wavelength. The mean index doesn't rise from 656 nm to 486, where it is 6.05 and 4.30, so it has no Abbe number.", "Sunlight (AM1.5G) offers 59.1 mA/cm² above the band gap of 0.73 eV, of which a film 500 nm thick on a mirror, with no reflection at its front, absorbs 54.0. With only the radiative loss of a perfect absorber with that gap, a film's efficiency would be 22.2%.", "Spin–orbit coupling, which is left out, narrows the least direct gap by 0.25 eV, and may move the onsets by as much. A solar cell's efficiency could be far from this one.", "The onsets share the error of HSE06's gap. In our tests on 27 semiconductors to which it gave under 1 eV, HSE06 missed the measured gap by 0.2 eV on average.", "The remaining notes are on the crystal's structure and ground state.", "Another structure of this formula, one from the Materials Project in space group R3m, lies 38 meV per atom below the crystal."]}, "run_times": {"this_property": ["HSE06 single point with band energies (5 atoms, 121 k-points, bands at 7 k-points): 2.3 min on 16 vCPUs (AMD EPYC).", "r²SCAN+rVV10 single point with independent-particle optics, 2 runs (5 atoms, 338 k-points): 30 s (1 k-point for the optics, 9 empty bands) and 23 min (27 empty bands) on 4 vCPUs (Intel Xeon).", "Together these used 2.2 vCPU-hours."]}}